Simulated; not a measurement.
{"formula": "Fe4Sb3", "space_group": "C2/m", "property": "electric field gradients and quadrupole couplings", "method": {"name": "r²SCAN", "program": "dft", "known_error": "In our tests on 74 crystals, none a known magnet or with a U, 83 quadrupole couplings lay typically 10% from the measured ones, but small ones can be far off, and in four salts with nearly degenerate d orbitals Fe's Mössbauer splittings were mostly 1.6 to 3 times too large."}, "notes": ["The gradients are for atoms at rest. Vzz is the tensor's principal value of largest size. A coupling is the size of eQVzz/h, for the isotope's tabulated quadrupole moment Q (Stone, IAEA, INDC(NDS)-0833, 2021). A site's number counts its element's sites in the structure's order.", "Spin–orbit coupling is left out, which can move the gradients at and beside Sb. In our tests it moved some heavy elements' by next to nothing, and Bi's in Bi₂Se₃ by over half.", "The gradients are those of the magnetic state, whose order, uneven filling of the orbitals or slight distortion can give a site a gradient or an asymmetry that the structure's symmetry forbids. Where it makes a site's atoms differ, the largest is given. An NQR line leaves out the hyperfine field of that order, which would split it.", "The remaining notes are on the crystal's structure and ground state.", "r²SCAN puts the magnetic metals Cr, Fe and Co too low in energy beside many of their compounds, so one that has been made can seem unstable, most of all where that element is among its competing phases.", "r²SCAN can give a metal moments that are too large, or that the real one lacks, and can choose the wrong order."], "caution": "Some of these results are doubtful; see the notes after them.", "structure": {"cell": {"a": 12.695, "b": 4.01, "c": 10.292, "beta": 108.14}, "sites": [["Fe", "2a", 0, 0, 0], ["Fe", "2c", 0, 0, 0.5], ["Fe", "4i", 0.2071, 0, 0.1564], ["Fe", "4i", 0.396, 0, 0.5396], ["Fe", "4i", 0.4125, 0, 0.3127], ["Sb", "4i", 0.0441, 0, 0.2646], ["Sb", "4i", 0.2223, 0, 0.6516], ["Sb", "4i", 0.3639, 0, 0.031]], "relaxed_in": "r²SCAN", "starting_structure": "a guess, made by putting other elements into a known structure and scaling its cell"}, "values": {"sites": {"Fe1": {"Vzz_1e21_V_per_m2": -4.59, "asymmetry": 0.3}, "Fe2": {"Vzz_1e21_V_per_m2": -6.65, "asymmetry": 0.4}, "Fe3": {"Vzz_1e21_V_per_m2": -5.56, "asymmetry": 0.07}, "Fe4": {"Vzz_1e21_V_per_m2": -1.92, "asymmetry": 0.58}, "Fe5": {"Vzz_1e21_V_per_m2": 2.85, "asymmetry": 0.62}, "Sb1": {"Vzz_1e21_V_per_m2": -13.6, "asymmetry": 0.08, "Vzz_axis": "towards a neighbouring Fe", "isotope": "121Sb", "quadrupole_coupling_size_MHz": 178, "highest_NQR_line_MHz": 53.4}, "Sb2": {"Vzz_1e21_V_per_m2": 6.94, "asymmetry": 0.89, "Vzz_axis": "towards a neighbouring Fe", "isotope": "121Sb", "quadrupole_coupling_size_MHz": 91.2, "highest_NQR_line_MHz": 24.6}, "Sb3": {"Vzz_1e21_V_per_m2": -11.2, "asymmetry": 0.99, "isotope": "121Sb", "quadrupole_coupling_size_MHz": 148, "highest_NQR_line_MHz": 39.1}}}, "ground_state": {"method": "r²SCAN", "program": "dft", "energy_above_hull_meV_per_atom": 102, "magnetic_order": "ferromagnetic"}, "notes_on_the_results": {"notes": ["By Löwdin's projections, Sb1's p orbital along the axis of Vzz holds 1.31 electrons, and the two across it 1.19 each on average; Sb2's p orbital along the axis of Vzz holds 1.21 electrons, and the two across it 1.28 each on average; Sb3's p orbital along the axis of Vzz holds 1.29 electrons, and the two across it 1.17 each on average. These counts move charge from anions to cations, so they compare only between sites with like neighbours, and to about 0.03 electron. In our tests an imbalance of under 0.2 electron followed the gradient poorly.", "At Fe1, Fe2, Fe3, Fe4 and Fe5, a coarser mesh of k-points may change the gradient by up to a quarter, or by 0.04 × 10²¹ V/m² where it is small.", "Where the asymmetry is near 1, Vzz's sign and axis say little.", "The remaining notes are on the crystal's structure and ground state.", "The crystal's relaxation moved far from the starting structure."]}, "run_times": {"this_property": ["r²SCAN single point with electric field gradients, 2 runs (14 atoms, spin-polarised): 1.9 min (400 k-points) and 4.0 min (768 k-points) on 16 vCPUs (Intel Xeon).", "r²SCAN single point (14 atoms, 400 k-points, spin-polarised): 5.3 min on 16 vCPUs (Intel Xeon).", "Together these used 3.0 vCPU-hours."]}}